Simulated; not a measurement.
{"pair": "Ag–Ir", "atomic_numbers": [47, 77], "series": ["Short-range repulsion between Ag and another atom", "Short-range repulsion between Ir and another atom"], "about": "The energy of two neutral atoms as they're pushed together, over that of the separate atoms in the same method. It sets how an ion scatters and slows in plasma etching, sputtering and implantation. Each value is that of the lowest electronic state found with the nuclei at rest. A real collision can be too fast to stay in that state, and can eject electrons, and in a solid the neighbours change the last few eV.", "method": "All-electron calculations in PySCF, spin-unrestricted, with scalar relativity (spin-free X2C), Gaussian nuclei, density fitting and no spin–orbit coupling. The basis is Dyall's uncontracted all-electron triple-zeta one, to which we added even-tempered diffuse functions, and d and f functions in its gaps. It has no counterpoise correction. Of the functionals, r²SCAN is the main one, and only ωB97M-V has a term for dispersion.", "search": "At each distance r²SCAN searched the spins and the numbers of filled σ, π, δ and φ orbitals, in the like double-zeta basis, with real orbitals and the symmetry C2v. It moved one electron at a time, tried the neighbouring distances' configurations and orbitals, and tried opposite spins on the two atoms. The other methods ranked up to twelve of its configurations within 2 eV of its lowest, in that basis. Its own lowest few and each of theirs were then run in the triple-zeta basis, where each method gives its lowest. They all start from r²SCAN's orbitals, so they can miss a state that it puts higher or lacks, as where Hartree–Fock would part the two spins further, or slide into another of the same symmetry. No solution's stability was tested, so one may be a saddle point, and too high. For each free atom, up to eight within 2 eV were run in every method. A d-block atom was also run from every high-spin filling of its s and d orbitals, and of their hybrids. Under about 100 eV, Hartree–Fock then made a like search of its own for the pair, and gives the lower of its two results. MP2 and CCSD(T) weren't run on that search's states.", "correlated_methods": "CCSD(T) is unrestricted MP2 in the triple-zeta basis, plus the difference between CCSD(T) and MP2 in the double-zeta one, without its highest empty orbitals. For the pair it's the lowest over the configurations that are lowest in r²SCAN, ωB97M-V or MP2. A run with an amplitude over 0.6 has broken down, and isn't counted, for the pair or for an atom. CCSD(T) also needs the same Hartree–Fock determinant in both bases. So under 100 eV it isn't given where a jump in the difference between their MP2 correlation energies suggests otherwise, as at about 0.2% of points. MP2 and CCSD(T) correlate the outer 20 of the 124 electrons, and are given only at distances where a gap still lies between those and the rest. In MP2 tests of four heavy pairs that freeze shallow shells, that raised the repulsion by up to 4% at 20 to 110 eV, and by up to 16% at a few eV.", "formulas": "ZBL, Kr–C and Molière aren't calculations of this pair. They're the general screened Coulomb formulas that simulators of sputtering and implantation use, with the last two on Firsov's screening length, as in SDTrimSP's manual (Mutzke et al., report IPP 2019-02).", "numerical_checks": "A sample of 89 pairs was searched again, about twice as widely. Atoms with open d shells are the hardest to search, and there is one such atom in 39 of those pairs, and two in 14. Of the sample's 1845 distances, the second search was over 0.05 eV lower at 5 (at worst by 0.08 eV, for Mg–La at 2.2 Å, or 4% of its energy of 2.11 eV), and the first at 4 (at worst by 0.12 eV, for Br–Zr at 2 Å, or 7.1% of its energy of -1.67 eV). At 24 test geometries of 12 pairs, a much finer grid, exact integrals on the same density, and dropping fewer nearly dependent functions each moved r²SCAN's repulsion by at most 0.004 eV, and at most 0.7%.", "lab_check": "This sort of pair hasn't been checked against measurements, which we have only for pairs of noble gases. Pairs of noble gases missed our check against 26 curves of 14 pairs, which were fitted to the scattering of fast beams between 1954 and 1974, and mostly come from one review (Leonas, Sov. Phys. Usp. 15, 266 (1973)). At the middles of those curves, from 0.4 to 78 eV, r²SCAN's closest approach is off by a mean 5.4% (the mark was 5%, the signed mean is +3.7% and the worst 13%), CCSD(T)'s by 5.4% and the ZBL formula's by 9.7%. In its changes between pairs, of a mean 0.61 Å, r²SCAN is off by 21% (the mark was a third), with the right sign in 219 of the 222 over 0.1 Å.", "doubts": ["All the methods lack spin–orbit coupling, which is strong in Ir. In rough tests of six pairs with W, Pt, Pb or Bi (smeared r²SCAN without spin, in the double-zeta basis), it raised the repulsion by 8 to 48% at 2 to 5 eV, and moved it by up to 5% near 35 eV, and by at most 0.6% over 200 eV. So the last few eV are probably too low, and the free atom's spin needn't be the real one's."], "free_atoms_in_r²SCAN": {"Ag": {"spin": 1, "highest_filled_level_eV": -4.94}, "Ir": {"spin": 3, "highest_filled_level_eV": -5.71}}, "energies_eV": [{"distance_Å": 0.4, "r²SCAN": 8059.7, "LDA": 8038.5, "PBE0": 8054.6, "ωB97M-V": 8059.4, "Hartree–Fock": 8069.4, "MP2": 8066.5, "ZBL": 8807.8, "Kr–C": 7705.5, "Molière": 9313.3}, {"distance_Å": 0.45, "r²SCAN": 5581.4, "LDA": 5565.2, "PBE0": 5577.7, "ωB97M-V": 5581.2, "Hartree–Fock": 5587.0, "ZBL": 6208.7, "Kr–C": 5364.9, "Molière": 6737.9}, {"distance_Å": 0.5, "r²SCAN": 3976.2, "LDA": 3962.6, "PBE0": 3973.4, "ωB97M-V": 3976.3, "Hartree–Fock": 3980.7, "ZBL": 4477.2, "Kr–C": 3820.1, "Molière": 4948.4}, {"distance_Å": 0.6, "r²SCAN": 2170.9, "LDA": 2161.0, "PBE0": 2169.4, "ωB97M-V": 2171.6, "Hartree–Fock": 2176.2, "ZBL": 2454.3, "Kr–C": 2042.5, "Molière": 2755.9}, {"distance_Å": 0.7, "r²SCAN": 1244.3, "LDA": 1236.2, "PBE0": 1243.3, "ωB97M-V": 1245.1, "Hartree–Fock": 1249.9, "ZBL": 1418.4, "Kr–C": 1151.6, "Molière": 1581.6}, {"distance_Å": 0.8, "r²SCAN": 725.1, "LDA": 719.2, "PBE0": 724.5, "ωB97M-V": 725.7, "Hartree–Fock": 729.3, "ZBL": 852.8, "Kr–C": 674.2, "Molière": 927.2}, {"distance_Å": 0.9, "r²SCAN": 433.2, "LDA": 428.8, "PBE0": 432.9, "ωB97M-V": 433.8, "Hartree–Fock": 436.4, "MP2": 436.0, "CCSD(T)": 436.4, "ZBL": 529.2, "Kr–C": 405.5, "Molière": 552.2}, {"distance_Å": 1.0, "r²SCAN": 266.3, "LDA": 262.7, "PBE0": 266.2, "ωB97M-V": 266.9, "Hartree–Fock": 269.3, "MP2": 267.9, "CCSD(T)": 268.3, "ZBL": 337.3, "Kr–C": 248.8, "Molière": 333.0}, {"distance_Å": 1.1, "r²SCAN": 168.0, "LDA": 164.7, "PBE0": 168.0, "ωB97M-V": 168.4, "Hartree–Fock": 171.3, "MP2": 169.0, "CCSD(T)": 169.6, "ZBL": 220.0, "Kr–C": 154.9, "Molière": 202.9}, {"distance_Å": 1.2, "r²SCAN": 107.7, "LDA": 104.5, "PBE0": 107.8, "ωB97M-V": 108.3, "Hartree–Fock": 111.4, "MP2": 108.3, "CCSD(T)": 109.2, "ZBL": 146.6, "Kr–C": 97.5, "Molière": 124.6}, {"distance_Å": 1.3, "r²SCAN": 68.92, "LDA": 66.05, "PBE0": 69.35, "ωB97M-V": 69.82, "Hartree–Fock": 73.26, "MP2": 69.33, "CCSD(T)": 70.32, "ZBL": 99.58, "Kr–C": 61.92, "Molière": 77.09}, {"distance_Å": 1.4, "r²SCAN": 43.91, "LDA": 41.33, "PBE0": 44.39, "ωB97M-V": 44.93, "Hartree–Fock": 48.9, "MP2": 43.91, "CCSD(T)": 45.32, "ZBL": 68.81, "Kr–C": 39.6, "Molière": 47.97}, {"distance_Å": 1.5, "r²SCAN": 27.77, "LDA": 25.42, "PBE0": 28.32, "ωB97M-V": 28.83, "Hartree–Fock": 32.73, "MP2": 27.57, "CCSD(T)": 28.84, "ZBL": 48.3, "Kr–C": 25.48, "Molière": 30.0}, {"distance_Å": 1.6, "r²SCAN": 17.34, "LDA": 15.17, "PBE0": 17.91, "ωB97M-V": 18.35, "Hartree–Fock": 21.93, "MP2": 17.09, "CCSD(T)": 18.17, "ZBL": 34.38, "Kr–C": 16.47, "Molière": 18.85}, {"distance_Å": 1.8, "r²SCAN": 5.982, "LDA": 4.211, "PBE0": 6.482, "ωB97M-V": 6.81, "Hartree–Fock": 9.907, "MP2": 6.183, "CCSD(T)": 6.769, "ZBL": 18.06, "Kr–C": 6.967, "Molière": 7.523}, {"distance_Å": 2.0, "r²SCAN": 0.781, "LDA": -0.414, "PBE0": 1.227, "ωB97M-V": 1.45, "Hartree–Fock": 3.882, "MP2": 0.916, "CCSD(T)": 1.383, "ZBL": 9.854, "Kr–C": 2.985, "Molière": 3.041}, {"distance_Å": 2.2, "r²SCAN": -1.301, "LDA": -2.263, "PBE0": -0.963, "ωB97M-V": -0.836, "Hartree–Fock": 1.218, "MP2": -1.206, "CCSD(T)": -0.852, "ZBL": 5.535, "Kr–C": 1.292, "Molière": 1.241}, {"distance_Å": 2.4, "r²SCAN": -1.964, "LDA": -2.754, "PBE0": -1.713, "ωB97M-V": -1.649, "Hartree–Fock": 0.116, "MP2": -1.868, "CCSD(T)": -1.619, "ZBL": 3.177, "Kr–C": 0.564, "Molière": 0.511}], "closest_approach": {"about": "The turning point of a head-on collision with that energy in the centre-of-mass frame, by interpolating each method's energies.", "values": [{"energy_eV": 1, "distance_Å": {"r²SCAN": 1.986, "LDA": 1.917, "PBE0": 2.014, "ωB97M-V": 2.028, "Hartree–Fock": 2.224, "MP2": 1.995, "CCSD(T)": 2.024, "ZBL": 2.834, "Kr–C": 2.262, "Molière": 2.249}, "formulas'_errors_in_%_of_r²SCAN's_distance": {"ZBL": 42.7, "Kr–C": 13.9, "Molière": 13.2}, "of_the_methods_but_Hartree–Fock": {"spread_in_%_of_r²SCAN's_distance": 5.6, "against_ZBL": "all stop the atoms closer together"}}, {"energy_eV": 3, "distance_Å": {"r²SCAN": 1.893, "LDA": 1.838, "PBE0": 1.912, "ωB97M-V": 1.923, "Hartree–Fock": 2.051, "MP2": 1.9, "CCSD(T)": 1.92, "ZBL": 2.421, "Kr–C": 1.999, "Molière": 2.003}, "formulas'_errors_in_%_of_r²SCAN's_distance": {"ZBL": 27.9, "Kr–C": 5.6, "Molière": 5.8}, "of_the_methods_but_Hartree–Fock": {"spread_in_%_of_r²SCAN's_distance": 4.5, "against_ZBL": "all stop the atoms closer together"}}, {"energy_eV": 10, "distance_Å": {"r²SCAN": 1.71, "LDA": 1.674, "PBE0": 1.72, "ωB97M-V": 1.727, "Hartree–Fock": 1.798, "MP2": 1.711, "CCSD(T)": 1.726, "ZBL": 1.995, "Kr–C": 1.716, "Molière": 1.738}, "formulas'_errors_in_%_of_r²SCAN's_distance": {"ZBL": 16.7, "Kr–C": 0.3, "Molière": 1.6}, "of_the_methods_but_Hartree–Fock": {"spread_in_%_of_r²SCAN's_distance": 3.1, "against_ZBL": "all stop the atoms closer together"}}, {"energy_eV": 30, "distance_Å": {"r²SCAN": 1.483, "LDA": 1.466, "PBE0": 1.487, "ωB97M-V": 1.491, "Hartree–Fock": 1.522, "MP2": 1.482, "CCSD(T)": 1.491, "ZBL": 1.641, "Kr–C": 1.463, "Molière": 1.5}, "formulas'_errors_in_%_of_r²SCAN's_distance": {"ZBL": 10.6, "Kr–C": -1.4, "Molière": 1.1}, "of_the_methods_but_Hartree–Fock": {"spread_in_%_of_r²SCAN's_distance": 1.7, "against_ZBL": "all stop the atoms closer together"}}, {"energy_eV": 100, "distance_Å": {"r²SCAN": 1.217, "LDA": 1.21, "PBE0": 1.217, "ωB97M-V": 1.218, "Hartree–Fock": 1.226, "MP2": 1.218, "CCSD(T)": 1.22, "ZBL": 1.299, "Kr–C": 1.194, "Molière": 1.246}, "formulas'_errors_in_%_of_r²SCAN's_distance": {"ZBL": 6.8, "Kr–C": -1.8, "Molière": 2.4}, "of_the_methods_but_Hartree–Fock": {"spread_in_%_of_r²SCAN's_distance": 0.9, "against_ZBL": "all stop the atoms closer together"}}, {"energy_eV": 300, "distance_Å": {"r²SCAN": 0.975, "LDA": 0.972, "PBE0": 0.975, "ωB97M-V": 0.975, "Hartree–Fock": 0.977, "MP2": 0.977, "CCSD(T)": 0.977, "ZBL": 1.027, "Kr–C": 0.961, "Molière": 1.021}, "formulas'_errors_in_%_of_r²SCAN's_distance": {"ZBL": 5.3, "Kr–C": -1.4, "Molière": 4.7}, "of_the_methods_but_Hartree–Fock": {"spread_in_%_of_r²SCAN's_distance": 0.4, "against_ZBL": "all stop the atoms closer together"}}, {"energy_eV": 1000, "distance_Å": {"r²SCAN": 0.74, "LDA": 0.739, "PBE0": 0.74, "ωB97M-V": 0.74, "Hartree–Fock": 0.741, "ZBL": 0.768, "Kr–C": 0.726, "Molière": 0.786}, "formulas'_errors_in_%_of_r²SCAN's_distance": {"ZBL": 3.8, "Kr–C": -1.9, "Molière": 6.2}, "of_the_methods_but_Hartree–Fock": {"spread_in_%_of_r²SCAN's_distance": 0.2, "against_ZBL": "all stop the atoms closer together"}}, {"energy_eV": 3000, "distance_Å": {"r²SCAN": 0.545, "LDA": 0.544, "PBE0": 0.545, "ωB97M-V": 0.545, "Hartree–Fock": 0.545, "ZBL": 0.565, "Kr–C": 0.537, "Molière": 0.585}, "formulas'_errors_in_%_of_r²SCAN's_distance": {"ZBL": 3.8, "Kr–C": -1.4, "Molière": 7.4}, "of_the_methods_but_Hartree–Fock": {"spread_in_%_of_r²SCAN's_distance": 0.1, "against_ZBL": "all stop the atoms closer together"}}]}, "momentum_transfer_cross_section": {"about": "The classical scattering integral of 1 − cos θ over the impact area, at that energy in the centre-of-mass frame, by our own quadrature. A calculated curve counts only where it's positive, so the pair's attraction is left out. The nuclear stopping is the energy that the moving atom loses to one at rest, integrated over the impact area, and so is that area times half its loss in a head-on collision. It's for the elements' mean masses, and leaves out electronic stopping.", "values": [{"energy_eV": 100, "area_Å²": {"r²SCAN": 5.29, "LDA": 5.22, "PBE0": 5.3, "ωB97M-V": 5.31, "Hartree–Fock": 5.4, "MP2": 5.29, "CCSD(T)": 5.33, "ZBL": 6.08, "Kr–C": 5.06, "Molière": 5.43}, "formulas'_errors_in_%_of_r²SCAN's_area": {"ZBL": 14.9, "Kr–C": -4.4, "Molière": 2.7}, "nuclear_stopping": {"Ag on Ir": {"energy_in_the_laboratory_eV": 156, "eV_Å²": {"r²SCAN": 380.0, "ZBL": 437.0}}, "Ir on Ag": {"energy_in_the_laboratory_eV": 278, "eV_Å²": {"r²SCAN": 678.0, "ZBL": 779.0}}}}, {"energy_eV": 300, "area_Å²": {"r²SCAN": 3.48, "LDA": 3.46, "PBE0": 3.48, "ωB97M-V": 3.48, "Hartree–Fock": 3.49, "MP2": 3.49, "CCSD(T)": 3.49, "ZBL": 3.87, "Kr–C": 3.36, "Molière": 3.73}, "formulas'_errors_in_%_of_r²SCAN's_area": {"ZBL": 11.1, "Kr–C": -3.5, "Molière": 7.3}, "nuclear_stopping": {"Ag on Ir": {"energy_in_the_laboratory_eV": 468, "eV_Å²": {"r²SCAN": 751.0, "ZBL": 834.0}}, "Ir on Ag": {"energy_in_the_laboratory_eV": 835, "eV_Å²": {"r²SCAN": 1340.0, "ZBL": 1490.0}}}}, {"energy_eV": 1000, "area_Å²": {"r²SCAN": 2.05, "LDA": 2.04, "PBE0": 2.05, "ωB97M-V": 2.05, "Hartree–Fock": 2.05, "ZBL": 2.22, "Kr–C": 1.98, "Molière": 2.29}, "formulas'_errors_in_%_of_r²SCAN's_area": {"ZBL": 8.5, "Kr–C": -3.4, "Molière": 11.8}, "nuclear_stopping": {"Ag on Ir": {"energy_in_the_laboratory_eV": 1561, "eV_Å²": {"r²SCAN": 1470.0, "ZBL": 1600.0}}, "Ir on Ag": {"energy_in_the_laboratory_eV": 2782, "eV_Å²": {"r²SCAN": 2620.0, "ZBL": 2850.0}}}}, {"energy_eV": 3000, "area_Å²": {"r²SCAN": 1.17, "LDA": 1.16, "PBE0": 1.17, "ωB97M-V": 1.17, "Hartree–Fock": 1.17, "ZBL": 1.25, "Kr–C": 1.12, "Molière": 1.33}, "formulas'_errors_in_%_of_r²SCAN's_area": {"ZBL": 7.1, "Kr–C": -3.5, "Molière": 14.4}, "nuclear_stopping": {"Ag on Ir": {"energy_in_the_laboratory_eV": 4684, "eV_Å²": {"r²SCAN": 2510.0, "ZBL": 2690.0}}, "Ir on Ag": {"energy_in_the_laboratory_eV": 8346, "eV_Å²": {"r²SCAN": 4480.0, "ZBL": 4800.0}}}}]}, "electronic_states": {"about": "In r²SCAN. The screening is the energy as a share of the bare nuclei's repulsion. The spin is the excess of electrons with one spin over those with the other, or 2S. Where S² is well over S(S + 1), the determinant mixes several spin states, and its spin needn't be the true ground state's. Other methods' spins are given where their lowest configuration's differs. A dipole is positive if the second atom's end is. The next configuration's energy is over the lowest's, and is given only where one that was run lies within 1 eV. It has to differ in its numbers of σ, π, δ or φ electrons, or of doubly filled orbitals.", "values": [{"distance_Å": 0.4, "screening": 0.0619, "electrons": "43 σ, 50 π, 24 δ, 7 φ", "spin": 4, "S²": 6.01, "highest_filled_level_eV": -3.97, "dipole_D": -0.12, "starts_tried": 25}, {"distance_Å": 0.45, "screening": 0.0482, "electrons": "44 σ, 51 π, 24 δ, 5 φ", "spin": 2, "S²": 2.73, "highest_filled_level_eV": -4.53, "dipole_D": 0.39, "next_configuration_eV": 0.06, "starts_tried": 19}, {"distance_Å": 0.5, "screening": 0.0382, "electrons": "44 σ, 52 π, 24 δ, 4 φ", "spin": 0, "S²": 0.7, "highest_filled_level_eV": -5.21, "dipole_D": 0.53, "next_configuration_eV": 0.28, "starts_tried": 13}, {"distance_Å": 0.6, "screening": 0.025, "electrons": "44 σ, 52 π, 24 δ, 4 φ", "spin": 0, "S²": 0.86, "highest_filled_level_eV": -6.04, "dipole_D": 0.74, "next_configuration_eV": 0.99, "starts_tried": 10}, {"distance_Å": 0.7, "screening": 0.0167, "electrons": "44 σ, 52 π, 24 δ, 4 φ", "spin": 0, "S²": 0.37, "highest_filled_level_eV": -5.63, "dipole_D": 0.85, "spin_in_other_methods": {"Hartree–Fock": 2}, "next_configuration_eV": 0.22, "starts_tried": 11}, {"distance_Å": 0.8, "screening": 0.0111, "electrons": "45 σ, 51 π, 24 δ, 4 φ", "spin": 2, "S²": 2.01, "highest_filled_level_eV": -5.4, "dipole_D": 0.71, "next_configuration_eV": 0.33, "starts_tried": 12}, {"distance_Å": 0.9, "screening": 0.00748, "electrons": "46 σ, 50 π, 24 δ, 4 φ", "spin": 2, "S²": 2.02, "highest_filled_level_eV": -5.25, "dipole_D": -0.04, "spin_in_other_methods": {"MP2": 0, "CCSD(T)": 0}, "next_configuration_eV": 0.04, "starts_tried": 14}, {"distance_Å": 1.0, "screening": 0.00511, "electrons": "46 σ, 50 π, 24 δ, 4 φ", "spin": 2, "S²": 2.02, "highest_filled_level_eV": -5.37, "dipole_D": 0.73, "next_configuration_eV": 0.5, "starts_tried": 16}, {"distance_Å": 1.1, "screening": 0.00355, "electrons": "46 σ, 50 π, 24 δ, 4 φ", "spin": 2, "S²": 2.02, "highest_filled_level_eV": -5.3, "dipole_D": 1.86, "next_configuration_eV": 0.66, "starts_tried": 15}, {"distance_Å": 1.2, "screening": 0.00248, "electrons": "46 σ, 50 π, 24 δ, 4 φ", "spin": 2, "S²": 2.01, "highest_filled_level_eV": -4.64, "dipole_D": 2.59, "spin_in_other_methods": {"Hartree–Fock": 4}, "next_configuration_eV": 0.1, "starts_tried": 19}, {"distance_Å": 1.3, "screening": 0.00172, "electrons": "46 σ, 50 π, 24 δ, 4 φ", "spin": 2, "S²": 2.01, "highest_filled_level_eV": -4.33, "dipole_D": 1.59, "spin_in_other_methods": {"Hartree–Fock": 4}, "next_configuration_eV": 0.04, "starts_tried": 18}, {"distance_Å": 1.4, "screening": 0.00118, "electrons": "45 σ, 51 π, 24 δ, 4 φ", "spin": 2, "S²": 2.02, "highest_filled_level_eV": -4.01, "dipole_D": 0.86, "spin_in_other_methods": {"MP2": 0, "CCSD(T)": 0}, "next_configuration_eV": 0.13, "starts_tried": 19}, {"distance_Å": 1.5, "screening": 0.000799, "electrons": "45 σ, 51 π, 24 δ, 4 φ", "spin": 2, "S²": 2.02, "highest_filled_level_eV": -4.25, "dipole_D": 0.36, "spin_in_other_methods": {"MP2": 0, "CCSD(T)": 0}, "next_configuration_eV": 0.25, "starts_tried": 17}, {"distance_Å": 1.6, "screening": 0.000532, "electrons": "45 σ, 51 π, 24 δ, 4 φ", "spin": 2, "S²": 2.03, "highest_filled_level_eV": -4.42, "dipole_D": -0.07, "spin_in_other_methods": {"ωB97M-V": 0, "Hartree–Fock": 4, "MP2": 0, "CCSD(T)": 0}, "next_configuration_eV": 0.23, "starts_tried": 18}, {"distance_Å": 1.8, "screening": 0.000207, "electrons": "45 σ, 51 π, 24 δ, 4 φ", "spin": 2, "S²": 2.03, "highest_filled_level_eV": -4.5, "dipole_D": -0.84, "next_configuration_eV": 0.04, "starts_tried": 20}, {"distance_Å": 2.0, "screening": 3e-05, "electrons": "45 σ, 52 π, 23 δ, 4 φ", "spin": 2, "S²": 2.01, "highest_filled_level_eV": -4.57, "dipole_D": -0.94, "next_configuration_eV": 0.12, "starts_tried": 23}, {"distance_Å": 2.2, "screening": -5.49e-05, "electrons": "45 σ, 52 π, 23 δ, 4 φ", "spin": 2, "S²": 2.02, "highest_filled_level_eV": -4.65, "dipole_D": -1.27, "next_configuration_eV": 0.09, "starts_tried": 23}, {"distance_Å": 2.4, "screening": -9.04e-05, "electrons": "45 σ, 52 π, 23 δ, 4 φ", "spin": 2, "S²": 2.03, "highest_filled_level_eV": -4.55, "dipole_D": -1.56, "next_configuration_eV": 0.06, "starts_tried": 26}]}, "convergence_with_the_basis": [{"distance_Å": 0.5, "r²SCAN_eV": {"double_zeta": 4013.9, "triple_zeta": 3976.2, "quadruple_zeta": 3966.4}, "triple_over_quadruple_in_%": 0.2}, {"distance_Å": 1.0, "r²SCAN_eV": {"double_zeta": 272.1, "triple_zeta": 266.3, "quadruple_zeta": 264.2}, "triple_over_quadruple_in_%": 0.8}, {"distance_Å": 1.5, "r²SCAN_eV": {"double_zeta": 28.54, "triple_zeta": 27.77, "quadruple_zeta": 27.59}, "triple_over_quadruple_in_%": 0.6}, {"distance_Å": 1.8, "r²SCAN_eV": {"double_zeta": 6.152, "triple_zeta": 5.982, "quadruple_zeta": 5.942}, "triple_over_quadruple_in_%": 0.7}], "against_VASP": {"about": "How close VASP's PAW files can come. These are other runs than those above: r²SCAN without spin and with Fermi smearing of 0.3 eV, for the pair and its atoms, so that both codes treat spin and occupations alike. The values are free energies. VASP had its PBE-made files, a cubic box of 11 Å and the stated cutoff. Its error is against PySCF with all electrons, and includes those of its frozen cores, its overlapping spheres, its cutoff and its box, and that of PySCF's basis. The box's reached 3.5% in tests with Cs, at 3 eV. VASP's error is given as a percentage only where the all-electron repulsion is over 3 eV. A null is a run that didn't converge or finish, as VASP's may not where its spheres overlap far.", "values": [{"distance_Å": 1.1, "all_electrons_eV": 167.5, "VASP_eV": {"Ag and Ir at 400 eV": 71.1, "Ag_pv and Ir at 400 eV": 113.8, "Ag_sv_GW and Ir_sv_GW at 900 eV": 196.0}, "error_in_%": {"Ag and Ir at 400 eV": -57.6, "Ag_pv and Ir at 400 eV": -32.1, "Ag_sv_GW and Ir_sv_GW at 900 eV": 17.0}}, {"distance_Å": 1.2, "all_electrons_eV": 106.8, "VASP_eV": {"Ag and Ir at 400 eV": 48.08, "Ag_pv and Ir at 400 eV": 73.76, "Ag_sv_GW and Ir_sv_GW at 900 eV": 121.3}, "error_in_%": {"Ag and Ir at 400 eV": -55.0, "Ag_pv and Ir at 400 eV": -30.9, "Ag_sv_GW and Ir_sv_GW at 900 eV": 13.6}}, {"distance_Å": 1.3, "all_electrons_eV": 67.99, "VASP_eV": {"Ag and Ir at 400 eV": 33.42, "Ag_pv and Ir at 400 eV": 48.98, "Ag_sv_GW and Ir_sv_GW at 900 eV": 74.65}, "error_in_%": {"Ag and Ir at 400 eV": -50.9, "Ag_pv and Ir at 400 eV": -28.0, "Ag_sv_GW and Ir_sv_GW at 900 eV": 9.8}}, {"distance_Å": 1.4, "all_electrons_eV": 42.96, "VASP_eV": {"Ag and Ir at 400 eV": 23.69, "Ag_pv and Ir at 400 eV": 33.24, "Ag_sv_GW and Ir_sv_GW at 900 eV": 45.69}, "error_in_%": {"Ag and Ir at 400 eV": -44.9, "Ag_pv and Ir at 400 eV": -22.6, "Ag_sv_GW and Ir_sv_GW at 900 eV": 6.4}}, {"distance_Å": 1.5, "all_electrons_eV": 26.8, "VASP_eV": {"Ag and Ir at 400 eV": 16.79, "Ag_pv and Ir at 400 eV": 22.63, "Ag_sv_GW and Ir_sv_GW at 900 eV": 27.79}, "error_in_%": {"Ag and Ir at 400 eV": -37.4, "Ag_pv and Ir at 400 eV": -15.6, "Ag_sv_GW and Ir_sv_GW at 900 eV": 3.7}}, {"distance_Å": 1.6, "all_electrons_eV": 16.34, "VASP_eV": {"Ag and Ir at 400 eV": 11.54, "Ag_pv and Ir at 400 eV": 14.96, "Ag_sv_GW and Ir_sv_GW at 900 eV": 16.67}, "error_in_%": {"Ag and Ir at 400 eV": -29.4, "Ag_pv and Ir at 400 eV": -8.5, "Ag_sv_GW and Ir_sv_GW at 900 eV": 2.1}}, {"distance_Å": 1.8, "all_electrons_eV": 5.048, "VASP_eV": {"Ag and Ir at 400 eV": 4.145, "Ag_pv and Ir at 400 eV": 5.069, "Ag_sv_GW and Ir_sv_GW at 900 eV": 5.083}, "error_in_%": {"Ag and Ir at 400 eV": -17.9, "Ag_pv and Ir at 400 eV": 0.4, "Ag_sv_GW and Ir_sv_GW at 900 eV": 0.7}}, {"distance_Å": 2.0, "all_electrons_eV": 0.191, "VASP_eV": {"Ag and Ir at 400 eV": 0.06, "Ag_pv and Ir at 400 eV": 0.261, "Ag_sv_GW and Ir_sv_GW at 900 eV": 0.188}}, {"distance_Å": 2.2, "all_electrons_eV": -1.743, "VASP_eV": {"Ag and Ir at 400 eV": -1.744, "Ag_pv and Ir at 400 eV": -1.704, "Ag_sv_GW and Ir_sv_GW at 900 eV": -1.746}}, {"distance_Å": 2.4, "all_electrons_eV": -2.33, "VASP_eV": {"Ag and Ir at 400 eV": -2.314, "Ag_pv and Ir at 400 eV": -2.302, "Ag_sv_GW and Ir_sv_GW at 900 eV": -2.328}}]}, "notes_on_the_results": {"doubts": ["CCSD(T) gave no result at 0.4 Å, as it or its Hartree–Fock run didn't converge, or its frozen orbitals had no gap above them in the smaller basis."]}, "run_times": ["a free atom's levels in PySCF, in r²SCAN and then Hartree–Fock, to choose its frozen core, 2 runs (1 atoms): 4 to 10 s each on 16 vCPUs (AMD EPYC).", "all-electron runs of a free atom in PySCF: a search of its configurations in r²SCAN, and then LDA, PBE0, ωB97M-V, Hartree–Fock, MP2 and CCSD(T), 2 runs (1 atoms): 29 to 340 s each on 16 vCPUs (AMD EPYC).", "all-electron runs of the pair at each distance in PySCF: a search of its configurations in r²SCAN, and then LDA, PBE0, ωB97M-V, Hartree–Fock, MP2 and CCSD(T) (2 atoms): 11,025 s on 32 vCPUs (AMD EPYC).", "a search of the pair's configurations, in all-electron Hartree–Fock in PySCF (2 atoms): 8,000 s on 32 vCPUs (AMD EPYC).", "all-electron runs of a free atom in PySCF, from each high-spin filling of its s and d orbitals: r²SCAN, LDA, PBE0, ωB97M-V, Hartree–Fock, MP2 and CCSD(T), 2 runs (1 atoms): 32 to 779 s each on 16 vCPUs (AMD EPYC, Intel Xeon).", "all-electron r²SCAN single points without spin in PySCF, of the pair and its atoms (2 atoms): 219 s on 16 vCPUs (AMD EPYC)."]}